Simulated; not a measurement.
{"step": "SiH2Cl* → SiH2* + Cl*", "face": "Mo₅Si₃(110)", "about": "Part of a network of reactions for the thermal atomic layer deposition of Mo5Si3 on itself. The slab was cut from the crystal at rev-vdW-DF2's lattice (a = 9.661, c = 4.905 Å), and is 6.8 Å thick, with its lowest 39% of atoms held and Si outermost. In rev-vdW-DF2 it had the lowest surface energy of 18 endings of 3 low-index faces that aren't polar, each in its smallest cell, at chemical potentials midway between those of the film's equilibria with its two neighbouring solids. In rev-vdW-DF2's tests of this slab with Cl, CO and an adatom, a finer k-mesh than the energies' moved an energy of adsorption by up to 0.01 eV (0.7%), a wider cell (where the site was the same) by 0.010 eV (0.5%), and more held layers by 0.11 eV (5.8%), where the percentages are of those energies' mean size.", "method": "Plane-wave PAW DFT in our DFT code. rev-vdW-DF2 made the structures and vibrations, from starts that learned potentials proposed, and r²SCAN+rVV10, optB88-vdW and RPBE are single points on those structures. optB88-vdW is close kin to rev-vdW-DF2, so their agreement shows little, and RPBE has no dispersion, so it binds large fragments too weakly. A star marks what is adsorbed. Each fragment is alone in its cell on a clean face, where a film that grows is crowded and rough. Energies are electronic, with no zero-point energy unless they say so. The slab is Mo30Si24, with its lowest 21 atoms held, in a cell of 1.01 nm² by 22.5 Å, with a dipole correction. Its k-mesh is 2×2 shifted for structures and 3×3 for energies, which are extrapolated from a Gaussian smearing of 0.2 eV. Each energy had a search for lower electronic states. rev-vdW-DF2's also tested for a magnet, and the other methods have spin only where it found one. Wavenumbers are with the slab held still, so by the reduced mass the stretch of a bond to one of its atoms is too low, by up to about half where that atom is much the lighter. Reactants and products are each at their lowest found, and apart, from runs that aren't among those timed here. Atoms count as bonded within 1.22 times the sum of their covalent radii plus 0.1 Å, and hollows of different stacking aren't told apart.", "search": "The learned potential PET-MAD began 18 scans and 40 guesses with the bonds half made, and refined the lowest, which it also tried at 24 other places. Another learned potential climbed from 32 copies of the lowest tops. DFT tried 3 of the lowest paths, and a lower one may exist. Moves between sites and conformers are taken to be faster than the step. One calculator jumped between all these structures, which is the likely cause of any warning on its trajectory's energy.", "known_errors": ["Against 15 barriers of small molecules on Ru, Rh, Ir and NiAl, derived from measurements (three are those of functionals that match molecular beams, one of them RPBE), the mean absolute error was 0.41 eV (46% of the mean size) in rev-vdW-DF2, 0.50 (55%) in r²SCAN+rVV10, 0.35 (39%) in optB88-vdW and 0.16 (18%) in RPBE. On average rev-vdW-DF2 put the 7 from the gas 0.56 eV (77%) too low, the 5 splittings on the surface 0.29 eV (31%) too low and the 3 recombinations 0.28 eV (22%) too high. In rev-vdW-DF2, 29 differences between them of over 0.2 eV (0.87 on average) were 58% off, and 86% had the right sign. So rev-vdW-DF2 missed our pass mark (0.2 eV and 25%, with differences under 50% off and 85% right in sign). RPBE met it. Trends between faces are barely tested. No measured case had a halogen, a precursor or a large ligand, or was on Mo or a silicide.", "A random 162 steps were searched again on PET-MAD alone, about three times as hard and from another seed. In rev-vdW-DF2 its top was over 0.1 eV lower (about 14% of a typical barrier) in 24, and that much higher in 11. Only 10 of the lower ones were converged saddles that lead to the products, and those were at most 0.5 eV lower.", "As a test of the program alone, VASP made r²SCAN+rVV10 single points on the same structures for 1099 steps of smaller fragments without spin. Its barriers differed from our DFT code's by a mean 0.004 eV (0.6% of their mean size), and by at most 0.03."], "outcome": "The top is a saddle that was converged on DFT's forces, with a negative curvature along its mode. DFT relaxations from its two sides gave the structures before and after it. Those could stop at 0.05 eV/Å, so either may be a shelf and no true minimum.", "top_above_the_reactants_eV": {"rev-vdW-DF2": 0.91, "r²SCAN+rVV10": 1.02, "optB88-vdW": 0.91, "RPBE": 0.91, "range": "0.11 eV, 12% of their mean size (0.11 eV without RPBE)"}, "reaction_energy_eV": {"rev-vdW-DF2": -0.13, "r²SCAN+rVV10": -0.1, "optB88-vdW": -0.15, "RPBE": 0.03, "range": "0.18 eV, 176% of their mean size (0.05 eV without RPBE)", "signs": "too near zero to tell"}, "rates": {"about": "By transition-state theory, at kT/h over the highest in free energy of the top and the two sides, with no tunnelling, diffusion or count of equivalent paths. Where two fragments meet, a constant is per site, and is to be multiplied by both coverages. The adsorbate's atoms vibrate harmonically on a rigid slab, with imaginary modes and those under 50 cm⁻¹ raised to that, which understates the entropy of what is loosely bound.", "°C": [200, 300, 400], "forward": {"rev-vdW-DF2_zero_point_change_to_the_top_eV": -0.03, "rev-vdW-DF2_prefactor_over_the_top_at_300_°C_per_s": "7.6e+12", "log10_rate_constant_per_s": {"rev-vdW-DF2": [3.5, 5.2, 6.4], "r²SCAN+rVV10": [2.3, 4.2, 5.5], "optB88-vdW": [3.5, 5.2, 6.4], "RPBE": [3.4, 5.1, 6.3], "range": [1.2, 1.0, 0.9], "range_without_RPBE": [1.2, 1.0, 0.9]}}, "backward": {"rev-vdW-DF2_zero_point_change_to_the_top_eV": 0.0, "rev-vdW-DF2_prefactor_over_the_top_at_300_°C_per_s": "7.9e+12", "log10_rate_constant_per_s": {"rev-vdW-DF2": [1.8, 3.8, 5.2], "r²SCAN+rVV10": [1.0, 3.1, 4.6], "optB88-vdW": [1.6, 3.6, 5.0], "RPBE": [3.4, 5.1, 6.3], "range": [2.4, 2.0, 1.7], "range_without_RPBE": [0.8, 0.7, 0.6]}}}, "in_rev-vdW-DF2": {"apart": {"SiH2Cl*": "Si to 2 Mo; H to 1 Mo", "Cl*": "Cl to 2 Mo", "SiH2*": "Si to 2 Mo"}, "along_the_path": {"before": {"eV_against_the_top_on_the_structures_mesh": -0.89, "parting_Si1–Cl4_Å": 2.1, "bonded": "Si to 2 Mo; H to 1 Mo"}, "top": {"eV_against_the_top_on_the_structures_mesh": 0.0, "parting_Si1–Cl4_Å": 2.54, "bonded": "Si to 1 Mo; Cl to 1 Si"}, "after": {"eV_against_the_top_on_the_structures_mesh": -0.44, "parting_Si1–Cl4_Å": 3.94, "bonded": "Si to 2 Mo; Cl to 1 Si"}}, "at_the_top": {"bonds_to_the_slab_Å": {"Si1–Mo(s)": [2.46], "Cl4–Si(s)": [2.27]}, "own_bonds_Å": {"Si1–H2": 1.5, "Si1–H3": 1.5, "Si1–Cl4": 2.54}, "bader_charge_e": -0.47, "bader_charges_e": {"Si1": 1.49, "H2": -0.64, "H3": -0.65, "Cl4": -0.68}, "work_function_eV": {"clean": 4.92, "with_it": 4.91}, "d_band_centre_of_the_bonded_atoms_when_clean_eV": -0.32, "largest_move_of_a_slab_atom_Å": 0.11, "wavenumbers_cm-1": "49i 63 77 101 237 302 447 558 683 931 2096 2112", "structure_Å": "Si1 0.00 0.00 1.47; H2 0.74 -0.81 2.50; H3 -1.31 0.37 2.10; Cl4 0.95 2.21 2.30; Mo(s) 0.59 0.13 -0.91; Si(s) 1.07 2.51 0.05"}}, "run_times": ["a search for a fragment's poses with the learned potential PET-MAD (58 atoms): 124 s on 16 vCPUs (AMD EPYC).", "a search for a step's saddles with the learned potential PET-MAD (58 atoms): 337 s on 16 vCPUs (AMD EPYC).", "rev-vdW-DF2 search for a saddle and its ends in our DFT code, with the learned potential PET-MAD choosing the steps, 2 runs (58 atoms): 259 to 603 s each on 16 vCPUs (AMD EPYC, Intel Xeon).", "rev-vdW-DF2 relaxation of a slab in our DFT code (54 atoms): 20 s on 16 vCPUs (AMD EPYC).", "rev-vdW-DF2 single point on a slab in our DFT code, with a search for lower electronic states, 3 runs (54 to 58 atoms): 14 to 130 s each on 16 vCPUs (AMD EPYC, Intel Xeon).", "r²SCAN+rVV10 single point on a slab in our DFT code, with a search for lower electronic states, 2 runs (54 to 58 atoms): 63 to 105 s each on 16 vCPUs (AMD EPYC, Intel Xeon).", "optB88-vdW single point on a slab in our DFT code, with a search for lower electronic states, 2 runs (54 to 58 atoms): 19 to 32 s each on 16 vCPUs (AMD EPYC).", "RPBE single point on a slab in our DFT code, with a search for lower electronic states, 2 runs (54 to 58 atoms): 16 to 76 s each on 16 vCPUs (AMD EPYC, Intel Xeon).", "searches for saddles and their ends with a learned potential, and not DFT (58 atoms): 27 s on one shared H100.", "rev-vdW-DF2 force constants of an adsorbate by finite differences in our DFT code (58 atoms): 359 s on 16 vCPUs (Intel Xeon)."]}